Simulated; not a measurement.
{"formula": "Y2AgSi3", "space_group": "Fmmm", "property": "electric field gradients and quadrupole couplings", "method": {"name": "r²SCAN", "program": "dft", "known_error": "In our tests on 74 crystals, 83 quadrupole couplings of various elements lay typically 10% from the measured ones, and within 25% four times in five, though small ones can be far off."}, "notes": ["The gradients are for atoms at rest. Vzz is the tensor's principal value of largest size. A site's number counts its element's sites in the structure's order."], "caution": "Some of these results are doubtful; see the notes after them.", "structure": {"cell": {"a": 8.174, "b": 8.214, "c": 14.197}, "sites": [["Y", "8f", 0.25, 0.25, 0.25], ["Y", "8g", 0.2423, 0, 0], ["Ag", "8i", 0, 0, 0.3341], ["Si", "8i", 0, 0, 0.1639], ["Si", "16m", 0, 0.2466, 0.0819]], "relaxed_in": "r²SCAN", "starting_structure": "a calculated one from the Open Quantum Materials Database"}, "values": {"sites": {"Y1": {"Vzz_1e21_V_per_m2": 1.32, "asymmetry": 0.96}, "Y2": {"Vzz_1e21_V_per_m2": -1.99, "asymmetry": 0.38}, "Ag": {"Vzz_1e21_V_per_m2": 3.73, "asymmetry": 0.19, "Vzz_axis": "along a"}, "Si1": {"Vzz_1e21_V_per_m2": 1.82, "asymmetry": 0.22}, "Si2": {"Vzz_1e21_V_per_m2": 1.73, "asymmetry": 0.15}}}, "ground_state": {"method": "r²SCAN", "program": "dft", "energy_above_hull_meV_per_atom": 0, "magnetic_order": "none"}, "notes_on_the_results": {"notes": ["By Löwdin's projections, Ag's d orbitals hold 9.67 electrons, and dxy + dx²−y² − (dxz + dyz)/2 − dz² is −0.08, with z along the axis of Vzz. These counts move charge from anions to cations, so they compare only between sites with like neighbours, and to about 0.03 electron. A positive imbalance makes Vzz more positive, but uneven p orbitals, which aren't counted, often outweigh it.", "At Y1, Y2, Si1 and Si2, a coarser mesh of k-points may change the gradient by up to a quarter, or by 0.04 × 10²¹ V/m² where it is small.", "Where the asymmetry is near 1, Vzz's sign and axis say little."]}, "run_times": {"this_property": ["r²SCAN single point with electric field gradients, 2 runs (12 atoms): 8 s (400 k-points) and 11 s (864 k-points) on 16 vCPUs (AMD EPYC).", "r²SCAN single point (12 atoms, 400 k-points): 9 s on 16 vCPUs (AMD EPYC).", "Together these used 7.5 vCPU-minutes."]}}